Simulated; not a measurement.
{"formula": "C30H32N2O2S2Si2", "space_group": "P-1", "property": "band gap under pressure", "method": {"name": "r²SCAN+rVV10, from cells of slightly less and more volume with the shape and atoms relaxed, at 0 K", "program": "dft", "known_error": "In our tests of r²SCAN on nine mostly stiff crystals without moments, the gap's dE/d ln V was on average 1.0 eV from the measured one and its dE/dP 7 meV per GPa, though a soft crystal's error per GPa can be many times that."}, "notes": ["Its molecules, chains or layers are only weakly bound to one another, so the modulus, and any slope per GPa, is rough."], "caution": "Some of these results are doubtful; see the notes after them.", "values": {"gap_slope_with_pressure_meV_per_GPa": -45.1, "gap_slope_with_log_volume_eV": 0.48, "least_direct_gap_slope_with_log_volume_eV": 0.4, "hydrostatic_bulk_modulus_GPa": 10.7}, "structure": {"cell": {"a": 5.524, "b": 11.497, "c": 11.81, "alpha": 98.89, "beta": 98.33, "gamma": 96.85}, "sites": [["N", "2i", 0.2045, 0.4616, 0.4047], ["H", "2i", 0.0624, 0.5959, 0.9394], ["H", "2i", 0.059, 0.8817, 0.8485], ["H", "2i", 0.1262, 0.7251, 0.0497], ["H", "2i", 0.1069, 0.3929, 0.9415], ["H", "2i", 0.075, 0.9919, 0.1035], ["H", "2i", 0.0941, 0.7033, 0.7017], ["H", "2i", 0.1987, 0.0834, 0.2394], ["H", "2i", 0.1097, 0.9148, 0.5554], ["H", "2i", 0.3141, 0.3712, 0.7659], ["H", "2i", 0.3112, 0.5247, 0.1073], ["H", "2i", 0.3925, 0.0118, 0.5778], ["H", "2i", 0.4134, 0.1916, 0.918], ["H", "2i", 0.3704, 0.8857, 0.6463], ["H", "2i", 0.3986, 0.8375, 0.1909], ["H", "2i", 0.4775, 0.81, 0.831], ["H", "2i", 0.4548, 0.9413, 0.0985], ["Si", "2i", 0.1829, 0.0476, 0.7483], ["C", "2i", 0.0275, 0.0449, 0.18], ["C", "2i", 0.0261, 0.1667, 0.6979], ["C", "2i", 0.0179, 0.3439, 0.0003], ["C", "2i", 0.0551, 0.7475, 0.3343], ["C", "2i", 0.0565, 0.5296, 0.3502], ["C", "2i", 0.1512, 0.6513, 0.3731], ["C", "2i", 0.1736, 0.5292, 0.7244], ["C", "2i", 0.2256, 0.6541, 0.7436], ["C", "2i", 0.2712, 0.9565, 0.62], ["C", "2i", 0.346, 0.4674, 0.7796], ["C", "2i", 0.3919, 0.3495, 0.1303], ["C", "2i", 0.4059, 0.5247, 0.4669], ["C", "2i", 0.4381, 0.7136, 0.815], ["C", "2i", 0.4622, 0.1227, 0.8543], ["C", "2i", 0.4396, 0.4735, 0.1482], ["O", "2i", 0.1895, 0.2832, 0.0619], ["S", "2i", 0.4333, 0.6755, 0.4655]], "relaxed_in": "r²SCAN+rVV10", "starting_structure": "a measured one from the Crystallography Open Database"}, "ground_state": {"method": "r²SCAN+rVV10", "program": "dft", "energy_above_hull_meV_per_atom": 285, "band_gap_eV": 1.87, "magnetic_order": "none"}, "notes_on_the_results": {"notes": ["With 2% less and more volume (steps of 0.02 in ln V), and the shape and atoms relaxed, the pressure changes by +0.23 and −0.19 GPa, which is a bulk modulus of 10.7 GPa. Each 1% of volume changes a by 0.27%, b by 0.22% and c by 0.58%, and the angles too.", "The r²SCAN+rVV10 gap changes by −10 meV when squeezed and by +10 meV when stretched, so dE/d ln V is 0.48 eV and dE/dP is −45.1 meV per GPa.", "The least direct gap changes by −8 meV when squeezed and by +8 meV when stretched, so its dE/d ln V is 0.40 eV and its dE/dP is −37.1 meV per GPa.", "A slope of under 1 eV in the volume is within the method's error, so even its sign is unsure.", "The remaining notes are on the crystal's structure and ground state.", "Its volume ends 6% smaller than in the measured structure from which it began. The calculation leaves out thermal and zero-point expansion.", "In our tests on crystals of molecules, so narrow a gap in r²SCAN+rVV10 was typically 25 to 40% narrower than HSE06's, which may itself be too narrow."]}, "run_times": {"this_property": ["r²SCAN+rVV10 relaxation in a fixed cell, 11 runs (70 atoms, 63 k-points): from 44 s (1 step) to 2.9 min (12 steps) on 16 vCPUs (Intel Xeon), summing to 19 min.", "r²SCAN+rVV10 single point with band energies, 3 runs (70 atoms, 16 k-points, bands at 23 k-points): 20 to 42 s each on 16 vCPUs (Intel Xeon), summing to 83 s.", "Together these used 5.5 vCPU-hours."]}}